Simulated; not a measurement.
{"formula": "CsLiPaTe3", "space_group": "P2_1/m", "property": "band gap and magnetic moments under pressure", "method": {"name": "r²SCAN+rVV10, from cells of slightly less and more volume with the shape and atoms relaxed, at 0 K", "program": "dft", "known_error": "In our tests of r²SCAN on nine mostly stiff crystals without moments, the gap's dE/d ln V was on average 1.0 eV from the measured one and its dE/dP 7 meV per GPa, though a soft crystal's error per GPa can be many times that, and those tests say nothing of a magnet's slopes."}, "notes": ["The slopes leave out spin–orbit coupling, which can change them.", "The remaining notes are on the crystal's structure and ground state.", "Few compounds of Pa have been made, so a missing competing phase is likelier than usual.", "A partly filled 5f shell has several states in r²SCAN, and a calculation can end in one that is up to 0.1 eV per atom above the lowest, with another gap and another ranking of the magnetic orders.", "With moments on an open 5f shell, the gap in r²SCAN+rVV10 was typically one to two thirds of HSE06's in our tests, both without spin–orbit coupling, which may narrow them.", "With spin–orbit coupling a gap in r²SCAN+rVV10 is usually too narrow, so it needn't be nearer the real one than the gap without.", "r²SCAN+rVV10 can choose the wrong magnetic order, or give one to a crystal that really has none."], "caution": "Some of these results are doubtful; see the notes after them.", "values": {"gap_slope_with_pressure_meV_per_GPa": -34.5, "gap_slope_with_log_volume_eV": 0.67, "least_direct_gap_slope_with_log_volume_eV": 0.62, "log_moment_slope_with_log_volume": 0.14, "hydrostatic_bulk_modulus_GPa": 19.4}, "structure": {"cell": {"a": 10, "b": 4.583, "c": 10.658, "beta": 109.04}, "sites": [["Cs", "2e", 0.2165, 0.25, 0.2628], ["Li", "2e", 0.079, 0.25, 0.5987], ["Pa", "2e", 0.6837, 0.25, 0.1526], ["Te", "2e", 0.1197, 0.25, 0.8729], ["Te", "2e", 0.53, 0.25, 0.8437], ["Te", "2e", 0.7909, 0.25, 0.4503]], "relaxed_in": "r²SCAN+rVV10", "starting_structure": "a calculated one from the Alexandria database"}, "ground_state": {"method": "r²SCAN+rVV10", "program": "dft", "energy_above_hull_meV_per_atom": 5, "band_gap_eV": 0.76, "band_gap_with_spin_orbit_eV": 0.58, "magnetic_order": "antiferromagnetic"}, "notes_on_the_results": {"notes": ["With 2% less and more volume (steps of 0.02 in ln V), and the shape and atoms relaxed, in the same magnetic order, the pressure changes by +0.41 and −0.37 GPa, which is a bulk modulus of 19.4 GPa. Each 1% of volume changes a by 0.58%, b by 0.17% and c by 0.34%, and the angles too.", "The r²SCAN+rVV10 gap changes by −14 meV when squeezed and by +13 meV when stretched, so dE/d ln V is 0.67 eV and dE/dP is −34.5 meV per GPa.", "The least direct gap changes by −13 meV when squeezed and by +12 meV when stretched, so its dE/d ln V is 0.62 eV and its dE/dP is −31.7 meV per GPa.", "The integral of the spin density's size, which is 0.22 μB per atom, changes by −0.28% when squeezed and by +0.27% when stretched, so d ln m/d ln V is 0.14.", "Its elastic constants didn't settle whether the structure is mechanically stable, and these results are for it with its symmetry kept.", "A slope of under 1 eV in the volume is within the method's error, so even its sign is unsure.", "The remaining notes are on the crystal's structure and ground state.", "The ground state's moments on protactinium are the spins alone, without the orbital moments that spin–orbit coupling brings. The real moments on protactinium, and their order, may be quite different, or they may vanish.", "The ground state's band edges weren't searched for again with spin–orbit coupling, so its gap with that may be too wide."]}, "run_times": {"this_property": ["r²SCAN+rVV10 relaxation in a fixed cell, 9 runs (24 atoms, 48 k-points, spin-polarised): from 11 min (1 step) to 26 min (8 steps) on 16 vCPUs (Intel Xeon), summing to 2.9 h.", "r²SCAN+rVV10 single point with band energies, 3 runs (24 atoms, 48 k-points, bands at 29 k-points, spin-polarised): 1.7 to 4.0 min each on 16 vCPUs (Intel Xeon), summing to 7.7 min.", "Together these used 48 vCPU-hours."]}}